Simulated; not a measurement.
{"formula": "La3Ni2Ga3", "space_group": "C2/m", "property": "Bader charges", "method": {"name": "r²SCAN, with Bader's analysis of the density", "program": "our DFT code", "known_error": "In our tests on over 100 crystals, our DFT code's and VASP's mean charges of an element differed by 0.01 e in the median, and by about 0.3 e at most, in perchlorates, where our DFT code's match a calculation with all the electrons."}, "notes": ["Sites are numbered by element in the order of the structure's list, and are given only where an element's atoms differ by 0.05 e or more.", "A Bader charge is not an oxidation state: in a salt it's usually smaller, and in an alloy it also counts how the atoms share the space.", "Our own script averages the atoms' charges, and gives any maximum of the density on a bond between two like atoms of a non-metal or metalloid to those atoms.", "Electrons between the atoms, as in an electride, count as an atom's unless the density has a maximum there."], "values": {"mean_charges_e": {"La": 1.27, "Ni": -0.74, "Ga": -0.77}, "charges_of_unlike_sites_e": {"Ga1": -1.15, "Ga2": -0.58}, "mean_basin_volumes_Å3": {"La": 23.8, "Ni": 16.7, "Ga": 24.5}}, "structure": {"cell": {"a": 16.641, "b": 4.234, "c": 5.14, "beta": 100.08}, "sites": [["La", "2a", 0, 0, 0], ["La", "4i", 0.156, 0, 0.5726], ["Ni", "4i", 0.2196, 0, 0.0884], ["Ga", "2d", 0, 0.5, 0.5], ["Ga", "4i", 0.3513, 0, 0.9301]], "relaxed_in": "r²SCAN", "starting_structure": "a calculated one from the Alexandria database"}, "ground_state": {"method": "r²SCAN", "program": "our DFT code", "energy_above_hull_meV_per_atom": 45, "magnetic_order": "none"}, "run_times": {"this_property": ["Our DFT code, r²SCAN single point with Bader charges (8 atoms, 540 k-points): 18 s on 16 vCPUs (AMD EPYC)."]}}